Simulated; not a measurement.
{"formula": "Rb2NaMnF6", "space_group": "I4/mmm", "property": "dielectric response", "method": {"name": "r²SCAN+U (U = 1.7 eV on Mn) finite displacements for the vibrations and the Born charges, by forces and Berry phases, and HSE06 perturbation theory for the electronic permittivity, at 0 K, in its magnetic order", "program": "dft", "known_error": "In our tests of this method on magnetic insulators in which HSE06 gave a value, most of them with a U, the electronic permittivity was typically 5% from the measured one (12 crystals, whose mean errors reached 10%), and the static one typically 7% (15, many measured at room temperature, whose mean errors reached 21%)."}, "notes": ["Perturbation theory here doesn't take r²SCAN with spin, so the electronic permittivity is HSE06's, on the same structure.", "The indices and the reflectance, at normal incidence, hold well below the gap and above the vibrations, and the polarisability is by Clausius and Mossotti's relation. A single permittivity is a mean over directions, and the single index and the reflectance follow from the mean electronic permittivity. The principal indices are listed lowest first, and the birefringence is their spread.", "Tensors have x along a and y in the plane of a and b, and a Born tensor is that of the atom at its site's listed position, with a row for each direction of the field. An element's sites are numbered in the structure's order.", "The listed frequencies are harmonic, at Γ and transverse, with each degenerate set given once. Stability away from Γ wasn't calculated.", "The remaining notes are on the crystal's structure and ground state.", "In our tests on five chlorides and bromides, the gap in r²SCAN with a U was up to 1.5 eV too narrow. We have tested no fluoride, whose gap may be several eV too narrow.", "r²SCAN+U can choose the wrong magnetic order, or give one to a crystal that really has none."], "caution": "The crystal's structure or ground state is in some doubt; see the notes after the results.", "values": {"static_permittivity": 6.03, "electronic_permittivity": 2.15, "ionic_permittivity": 3.88, "refractive_index": 1.47, "principal_refractive_indices": [1.444, 1.477, 1.477], "birefringence": 0.033, "reflectance_below_the_gap": 0.036, "electronic_polarisability_Å3_per_formula_unit": 9.94, "static_permittivity_tensor": [[6.06, 0, 0], [0, 6.06, 0], [0, 0, 5.96]], "electronic_permittivity_tensor": [[2.18, 0, 0], [0, 2.18, 0], [0, 0, 2.08]], "born_charges_e": [{"site": "Rb", "mean": 1.23, "tensor": [[1.25, 0, 0], [0, 1.25, 0], [0, 0, 1.19]]}, {"site": "Na", "mean": 1.2, "tensor": [[1.23, 0, 0], [0, 1.23, 0], [0, 0, 1.14]]}, {"site": "Mn", "mean": 2.84, "tensor": [[2.92, 0, 0], [0, 2.92, 0], [0, 0, 2.67]]}, {"site": "F1", "mean": -1.14, "tensor": [[-1.0, 0, 0], [0, -1.0, 0], [0, 0, -1.44]]}, {"site": "F2", "mean": -1.05, "tensor": [[-1.16, -0.42, 0], [-0.42, -1.16, 0], [0, 0, -0.83]]}], "infrared_active_frequencies_cm-1": [109, 111, 172, 212, 223, 285, 287, 356, 554], "permittivity_that_each_adds": [1.22, 0.66, 0.35, 0.67, 0.25, 0.05, 0.14, 0.25, 0.29], "other_optical_frequencies_cm-1": [80, 89, 92, 99, 184, 232, 268, 277, 322, 539], "highest_polar_longitudinal_frequency_cm-1": 614}, "structure": {"cell": {"a": 5.879, "c": 8.704}, "sites": [["Rb", "4d", 0, 0.5, 0.25], ["Na", "2a", 0, 0, 0], ["Mn", "2b", 0, 0, 0.5], ["F", "4e", 0, 0, 0.2587], ["F", "8h", 0.2747, 0.2747, 0]], "relaxed_in": "r²SCAN+U (U = 1.7 eV on Mn)", "starting_structure": "a measured one from the Crystallography Open Database"}, "ground_state": {"method": "r²SCAN+U", "program": "dft", "energy_above_hull_meV_per_atom": 0, "magnetic_order": "ferromagnetic", "kind_of_order_is_decided_in_this_method": false}, "notes_on_the_results": {"notes": ["Of the 3.88 that the ions add to the mean permittivity, 1.22 comes from the vibration at 109 cm⁻¹ (kinetic energy 52% Rb, 28% F and 15% Mn), 0.67 from that at 212 cm⁻¹ (81% Na and 19% F) and 0.66 from that at 111 cm⁻¹ (53% Rb, 30% F and 13% Mn). The polar vibrations' mean frequency, weighted by what each adds and taken over inverse squares, is 142 cm⁻¹.", "The lowest optical vibration's kinetic energy is 100% F, and the highest one's 59% F and 41% Mn.", "The structure's symmetry forbids piezoelectricity.", "For comparison, the crystal was relaxed again and calculated wholly in PBEsol, with a U of 3.9 eV on Mn. Its volume there is 0.7% larger. Its gap on the k-mesh is then 1.69 eV. That gives a mean electronic permittivity of 2.32 and a static one of 7.24, with the lowest vibration at 59 cm⁻¹. That relaxation, and any run in PBEsol with phonons or Berry phases, count in this record's times, but not in its values.", "The remaining notes are on the crystal's structure and ground state.", "The magnetic order is undecided, since the lowest states are too close to rank with confidence.", "The gap depends on the order: in r²SCAN+U and on the same k-points, another state, with opposed spins and no net moment, has a gap that is 0.16 eV wider."]}, "run_times": {"this_property": ["r²SCAN+U finite-difference Γ-point phonons with their ground state (10 atoms, 5×5×5 k-mesh, spin-polarised): 5.5 min on 4 vCPUs (Intel Xeon 6975P-C).", "r²SCAN+U single point with Berry-phase polarisation, 13 runs (10 atoms, 5×5×5 k-mesh, spin-polarised): 28 to 73 s each on 4 vCPUs (AMD EPYC), summing to 12 min.", "HSE06 single point (10 atoms, 3×3×3 k-mesh, spin-polarised): 23 s on 16 vCPUs (Intel Xeon).", "HSE06 DFPT permittivity and Born charges with their ground state (10 atoms, 3×3×3 k-mesh, spin-polarised): 99 s on 16 vCPUs (AMD EPYC).", "PBEsol+U single point, 4 runs (10 atoms, 75 k-points, spin-polarised): from 3 s to 9 s on 4 vCPUs, summing to 24 s.", "PBEsol+U search for the lowest filling of the orbitals, 2 runs (10 atoms, 16 k-points, spin-polarised, light settings): 2 to 3 s each on 4 vCPUs (Intel Xeon).", "PBEsol+U relaxation, 2 runs (10 atoms, spin-polarised): 12 s (75 k-points, 7 steps) and 12 s (245 k-points, 2 steps) on 4 vCPUs (Intel Xeon 6975P-C).", "PBEsol+U single point with band energies, 3 runs (10 atoms, 245 k-points, spin-polarised): from 7 s (bands at 17 k-points) to 14 s (bands at 61 k-points) on 4 vCPUs, summing to 32 s.", "PBEsol+U DFPT Γ-point phonons, permittivity and Born charges with their ground state (10 atoms, 5×5×5 k-mesh, 6×6×6 k-mesh for the field's response in a reduced basis, 8×8×8 k-mesh for the sum of the electric susceptibility, spin-polarised): 69 s on 16 vCPUs (AMD EPYC).", "Together these used 2.1 vCPU-hours."]}}